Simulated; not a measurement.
{"formula": "MgFeSiO4", "space_group": "Pnma", "property": "band gap", "method": {"name": "HSE06, without phonons or spin–orbit coupling", "program": "dft", "known_error": "In our tests on 44 magnetic insulators of 3d metals, HSE06 missed the measured gap, mostly an edge of absorption, by 0.7 eV on average, and was usually too wide."}, "notes": ["Excitations within a partly filled d shell can absorb light far below this gap.", "Coordinates of k are in the reciprocal axes of the conventional cell.", "The remaining notes are on the crystal's structure and ground state.", "r²SCAN+U can choose the wrong magnetic order, or give one to a crystal that really has none."], "values": {"band_gap_eV": 3.55, "gap_type": "indirect", "valence_top_at": "zone-boundary point k = (0, 0.5, 0.5)", "conduction_bottom_at": "Γ", "least_direct_gap_eV": 3.58, "least_direct_gap_at": "Γ", "sizes_of_the_largest_moments_within_atomic_spheres_μB": {"Fe": 3.47}}, "structure": {"cell": {"a": 10.376, "b": 6.074, "c": 4.76}, "sites": [["Mg", "4a", 0, 0, 0], ["Fe", "4c", 0.2212, 0.25, 0.4816], ["Si", "4c", 0.4071, 0.25, 0.9251], ["O", "4c", 0.0501, 0.25, 0.7288], ["O", "4c", 0.4138, 0.25, 0.2637], ["O", "8d", 0.1613, 0.5345, 0.2798]], "relaxed_in": "r²SCAN+U (U = 2.5 eV on Fe)", "starting_structure": "a calculated one from the Materials Project"}, "ground_state": {"method": "r²SCAN+U", "program": "dft", "energy_above_hull_meV_per_atom": 0, "band_gap_eV": 2.98, "magnetic_order": "antiferromagnetic"}, "run_times": {"this_property": ["HSE06 single point with band energies (28 atoms, 30 k-points, bands at 6 k-points, spin-polarised): 2.6 min on 16 vCPUs (Intel Xeon)."]}}